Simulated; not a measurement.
{"series": "Loss of Br from MCpBr3 as a radical, in the gas", "what_changes": "the central atom, M", "about": "These values are gathered from the members' own records, and the series may have further members that aren't given here. A pair of members is compared in the methods that have both. The methods disagree on it if two put it in opposite orders, each by more than any stated margin, and it's otherwise too close to tell if one is within that margin. Signs are counted likewise. A percentage is null where the mean size is within the margin. Agreement between methods doesn't show that they're right.", "quantities": [{"quantity": "the reaction's enthalpy at 298 K, in kJ/mol", "methods_and_checks": ["Single points, in Gaussian bases, on PBE0-D3(BJ) structures, with shared vibrational and spin–orbit terms. CCSD(T) is in a triple-zeta basis, with MP2's correction to quadruple zeta. A member may never have been made. The check that follows covers only the members that are marked as within it. On 30 measured transition metals' bond enthalpies (nearly all to F, Cl or methyl, and none of them to Zr or Hf), ωB97M-V is off by a mean of 18 kJ/mol (4.8%), and passes the marks that were set beforehand."], "members": [{"member": "TiCpBr3", "note": "It's within the check. ωB97M-V's reaction energy is 44 kJ/mol below CCSD(T)'s 315 (both electronic), so the main value is unsure.", "ωB97M-V": 252.4, "PBE0-D3(BJ)": 279.8, "r²SCAN-D4": 309.2, "ωB97M(2)": 301.8, "CCSD(T)": 296.1}, {"member": "ZrCpBr3", "ωB97M-V": 377.6, "PBE0-D3(BJ)": 387.7, "r²SCAN-D4": 393.5, "ωB97M(2)": 392.7, "CCSD(T)": 391.8}, {"member": "HfCpBr3", "ωB97M-V": 408.8, "PBE0-D3(BJ)": 414.7, "r²SCAN-D4": 416.8, "ωB97M(2)": 422.7, "CCSD(T)": 421.5}], "agreement": {"margin": 4.0, "all methods": {"on_each_member's_sign": {"agree": 3, "disagree": 0}, "on_each_pair's_order": {"agree": 3, "disagree": 0}}, "PBE0-D3(BJ) against ωB97M-V": {"on_each_member's_sign": {"agree": 3, "disagree": 0}, "on_each_pair's_order": {"agree": 3, "disagree": 0}, "mean_difference": 14.5, "mean_absolute_difference_as_percent_of_the_mean_size": 4.2, "mean_absolute_difference_in_changes_between_members_as_percent_of_their_mean_size": 13.7}, "r²SCAN-D4 against ωB97M-V": {"on_each_member's_sign": {"agree": 3, "disagree": 0}, "on_each_pair's_order": {"agree": 3, "disagree": 0}, "mean_difference": 26.9, "mean_absolute_difference_as_percent_of_the_mean_size": 7.8, "mean_absolute_difference_in_changes_between_members_as_percent_of_their_mean_size": 31.2}, "ωB97M(2) against ωB97M-V": {"on_each_member's_sign": {"agree": 3, "disagree": 0}, "on_each_pair's_order": {"agree": 3, "disagree": 0}, "mean_difference": 26.1, "mean_absolute_difference_as_percent_of_the_mean_size": 7.5, "mean_absolute_difference_in_changes_between_members_as_percent_of_their_mean_size": 22.7}, "CCSD(T) against ωB97M-V": {"on_each_member's_sign": {"agree": 3, "disagree": 0}, "on_each_pair's_order": {"agree": 3, "disagree": 0}, "mean_difference": 23.5, "mean_absolute_difference_as_percent_of_the_mean_size": 6.8, "mean_absolute_difference_in_changes_between_members_as_percent_of_their_mean_size": 19.8}}}, {"quantity": "the length of the bond that breaks, in Å", "methods_and_checks": ["Relaxed in PBE0-D3(BJ), in the DFT code. On 33 measured gas-phase bond lengths, PBE0-D3(BJ) is off by a mean of 0.009 Å (0.5%), and passes the marks that were set beforehand."], "members": [{"member": "TiCpBr3", "PBE0-D3(BJ)": 2.368}, {"member": "ZrCpBr3", "PBE0-D3(BJ)": 2.506}, {"member": "HfCpBr3", "PBE0-D3(BJ)": 2.489}]}]}